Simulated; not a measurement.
{"formula": "TaNb2Mo5", "space_group": "I4/mmm", "property": "electric field gradients and quadrupole couplings", "method": {"name": "r²SCAN", "program": "dft", "known_error": "In our tests on 74 crystals, 83 quadrupole couplings of various elements lay typically 10% from the measured ones, and within 25% four times in five, though small ones can be far off."}, "notes": ["The gradients are for atoms at rest. Vzz is the tensor's principal value of largest size. A coupling is the size of eQVzz/h, for the isotope's tabulated quadrupole moment Q (Stone, IAEA, INDC(NDS)-0833, 2021). A site's number counts its element's sites in the structure's order.", "Spin–orbit coupling is left out, which can move the gradients at and beside Ta. In our tests it moved some heavy elements' by next to nothing, and Bi's in Bi₂Se₃ by over half."], "caution": "Some of these results are doubtful; see the notes after them.", "values": {"sites": {"Ta": {"Vzz_1e21_V_per_m2": -4.69, "asymmetry": 0.0, "isotope": "181Ta", "quadrupole_coupling_size_MHz": 359, "highest_NQR_line_MHz": 77.0}, "Nb": {"Vzz_1e21_V_per_m2": 0.69, "asymmetry": 0.0, "Vzz_axis": "along c", "isotope": "93Nb", "quadrupole_coupling_size_MHz": 5.35, "highest_NQR_line_MHz": 0.891}, "Mo1": {"Vzz_1e21_V_per_m2": 0.09, "asymmetry": 0.0, "isotope": "95Mo", "quadrupole_coupling_size_MHz": 0.046, "highest_NQR_line_MHz": 0.014}, "Mo2": {"Vzz_1e21_V_per_m2": null}}}, "structure": {"cell": {"a": 4.528, "c": 12.796}, "sites": [["Ta", "2a", 0, 0, 0], ["Nb", "4e", 0, 0, 0.249], ["Mo", "2b", 0, 0, 0.5], ["Mo", "8g", 0, 0.5, 0.1237]], "relaxed_in": "r²SCAN", "starting_structure": "a calculated one from the Alexandria database"}, "ground_state": {"method": "r²SCAN", "program": "dft", "energy_above_hull_meV_per_atom": 20, "magnetic_order": "none"}, "notes_on_the_results": {"notes": ["In 10²¹ V/m², Vzz comes out as +0.38 (asymmetry 0.85) at Mo2. That isn't given as a value, since it changes much with the k-points.", "By Löwdin's projections, Nb's d orbitals hold 4.28 electrons, and dxy + dx²−y² − (dxz + dyz)/2 − dz² is +0.01, with z along the axis of Vzz. These counts move charge from anions to cations, so they compare only between sites with like neighbours, and to about 0.03 electron. A positive imbalance makes Vzz more positive, but uneven p orbitals, which aren't counted, often outweigh it.", "At Ta and Mo1, a coarser mesh of k-points may change the gradient by up to a quarter, or by 0.04 × 10²¹ V/m² where it is small.", "Where the asymmetry is near 1, Vzz's sign and axis say little."]}, "run_times": {"this_property": ["r²SCAN single point with electric field gradients (8 atoms, 3,087 k-points): 12 s on 16 vCPUs (AMD EPYC).", "r²SCAN single point with electric field gradients (8 atoms, 1,600 k-points): 20 s on 4 vCPUs (AMD EPYC).", "r²SCAN single point (8 atoms, 800 k-points): 16 s on 4 vCPUs (AMD EPYC).", "Together these used 5.6 vCPU-minutes."]}}